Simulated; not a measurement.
{"material": "amorphous Lu₀.₈B₀.₂O₁.₅ on GaN", "family": "amorphous insulators on GaN and silicon carbide", "design": {"channel": "GaN", "host": "Lu", "guest": "B", "share": 0.2, "nitrogen": 0}, "what": "one periodic stack of amorphous Lu₀.₈B₀.₂O₁.₅ and GaN(0001), with two interfaces", "formula": "Ga120Lu35B9H18N120O75", "method": "Quenched from the melt with the learned potential PET-MAD, and partly relaxed in r²SCAN with the channel's inner planes held. The barriers use this stack's line-up, HSE06 edges for the channel, and dielectric-dependent PBE0 edges for the vibrating glass. The channel is two mirrored halves, whose backs are capped with hydrogen and face each other across a gap.", "check_against_measurements": {"summary": "Barriers for holes were compared with 18 photoemission values from three groups, mostly of simple oxides on GaN. A change of insulator within one group's values was 0.63 eV off, against 1.03 eV for predicting no change, but among the metal oxides alone it was hardly better than predicting no change. Barriers for electrons failed the same check (1.6 eV off, no better than no change), and oxynitrides, the interface's own dipole and the other properties are unchecked.", "properties": {"barrier for holes": {"bar": "missed, with an error in a change of 0.63 eV, where 0.5 was allowed and predicting no change gives 1.03", "least_change_taken_as_resolved": "0.65 eV"}}, "failed": {"barrier for electrons": "an error in a change of 1.63 eV, against a bar of 0.50 and 1.60 for predicting no change"}}, "known_limit": "Against 12 measured cases on GaN and SiC, ten of this method's conduction edges were within about 0.8 eV, as often high as low. MgO's was about 3 eV too low, and that of an oxide of Al and Ti 1.5 eV too high. So a change in the barrier for electrons between insulators was no better than predicting none.", "caveats": ["By our own rule, a cell is partly crystallised if its cations' strongest Bragg peak is over half a perfect crystal's. Glassy ones have 0.15 to 0.4 of it, and some lie between.", "The hybrid's gaps of these glasses can miss those of real films by about 2 eV either way. Silica's is 9.9 eV against a measured 8.9 (Afanas'ev and Stesmans, 2000), and MgO's barriers on GaN are 2.3 eV for holes and 0.1 for electrons, against a measured 1.2 and 2.8 (Supardan and colleagues, 2019)."], "quench_ps": 13.8, "partly_crystallised": false, "strongest_bragg_peak_of_the_cations": 0.2, "barriers_ev": {"electrons": 2.105, "holes": 0.896}, "r2scan_gap_at_one_k_point_ev": 2.366, "largest_force_left_ev_angstrom": 0.312, "structure_from_learned_potential": {"lattice_angstrom": [[9.567, 5.524, 0.0], [-9.567, 5.524, 0.0], [0.0, 0.0, 45.296]], "sites_fractional": [["Ga", 0.0052, 0.5075, 0.6167], ["Ga", 0.1699, 0.8424, 0.6171], ["Ga", 0.0061, 0.0083, 0.619], ["Ga", 0.1668, 0.3377, 0.6202], ["Ga", 0.328, 0.6669, 0.6177], ["Ga", 0.3366, 0.1781, 0.6207], ["Ga", 0.4984, 0.5163, 0.617], ["Ga", 0.6756, 0.8396, 0.6177], ["Ga", 0.4971, 0.005, 0.6211], ["Ga", 0.6681, 0.3468, 0.6215], ["Ga", 0.8439, 0.6757, 0.6157], ["Ga", 0.8333, 0.1697, 0.6195], ["N", 0.1678, 0.6753, 0.6034], ["N", 0.3367, 0.0101, 0.6057], ["N", 0.1707, 0.1747, 0.605], ["N", 0.3255, 0.5028, 0.6033], ["N", 0.5012, 0.8369, 0.6072], ["N", 0.5035, 0.3457, 0.6059], ["N", 0.6752, 0.6743, 0.604], ["N", 0.8384, 0.0089, 0.6046], ["N", 0.6658, 0.174, 0.6077], ["N", 0.8356, 0.5032, 0.6051], ["N", 0.0062, 0.8439, 0.603], ["N", 0.9981, 0.3359, 0.6055], ["Ga", 0.1669, 0.6678, 0.5609], ["Ga", 0.3341, 0.0019, 0.5623], ["Ga", 0.1676, 0.1678, 0.5623], ["Ga", 0.3314, 0.4995, 0.5611], ["Ga", 0.5, 0.834, 0.5626], ["Ga", 0.5004, 0.3344, 0.5626], ["Ga", 0.6676, 0.6675, 0.5612], ["Ga", 0.8348, 0.0016, 0.5618], ["Ga", 0.6665, 0.1679, 0.5631], ["Ga", 0.8328, 0.4993, 0.5617], ["Ga", 0.0012, 0.8354, 0.5609], ["Ga", 0.0002, 0.3329, 0.5621], ["N", 0.0, 0.5, 0.548], ["N", 0.1667, 0.8333, 0.548], ["N", 0.0, 0.0, 0.548], ["N", 0.1667, 0.3333, 0.548], ["N", 0.3333, 0.6667, 0.548], ["N", 0.3333, 0.1667, 0.548], ["N", 0.5, 0.5, 0.548], ["N", 0.6667, 0.8333, 0.548], ["N", 0.5, 0.0, 0.548], ["N", 0.6667, 0.3333, 0.548], ["N", 0.8333, 0.6667, 0.548], ["N", 0.8333, 0.1667, 0.548], ["Ga", 0.0, 0.5, 0.5048], ["Ga", 0.1667, 0.8333, 0.5048], ["Ga", 0.0, 0.0, 0.5048], ["Ga", 0.1667, 0.3333, 0.5048], ["Ga", 0.3333, 0.6667, 0.5048], ["Ga", 0.3333, 0.1667, 0.5048], ["Ga", 0.5, 0.5, 0.5048], ["Ga", 0.6667, 0.8333, 0.5048], ["Ga", 0.5, 0.0, 0.5048], ["Ga", 0.6667, 0.3333, 0.5048], ["Ga", 0.8333, 0.6667, 0.5048], ["Ga", 0.8333, 0.1667, 0.5048], ["N", 0.1667, 0.6667, 0.4906], ["N", 0.3333, 1.0, 0.4906], ["N", 0.1667, 0.1667, 0.4906], ["N", 0.3333, 0.5, 0.4906], ["N", 0.5, 0.8333, 0.4906], ["N", 0.5, 0.3333, 0.4906], ["N", 0.6667, 0.6667, 0.4906], ["N", 0.8333, 1.0, 0.4906], ["N", 0.6667, 0.1667, 0.4906], ["N", 0.8333, 0.5, 0.4906], ["N", 0.0, 0.8333, 0.4906], ["N", 1.0, 0.3333, 0.4906], ["Ga", 0.1667, 0.6667, 0.4474], ["Ga", 0.3333, 1.0, 0.4474], ["Ga", 0.1667, 0.1667, 0.4474], ["Ga", 0.3333, 0.5, 0.4474], ["Ga", 0.5, 0.8333, 0.4474], ["Ga", 0.5, 0.3333, 0.4474], ["Ga", 0.6667, 0.6667, 0.4474], ["Ga", 0.8333, 1.0, 0.4474], ["Ga", 0.6667, 0.1667, 0.4474], ["Ga", 0.8333, 0.5, 0.4474], ["Ga", 0.0, 0.8333, 0.4474], ["Ga", 1.0, 0.3333, 0.4474], ["N", 0.0, 0.5, 0.4333], ["N", 0.1667, 0.8333, 0.4333], ["N", 0.0, 0.0, 0.4333], ["N", 0.1667, 0.3333, 0.4333], ["N", 0.3333, 0.6667, 0.4333], ["N", 0.3333, 0.1667, 0.4333], ["N", 0.5, 0.5, 0.4333], ["N", 0.6667, 0.8333, 0.4333], ["N", 0.5, 0.0, 0.4333], ["N", 0.6667, 0.3333, 0.4333], ["N", 0.8333, 0.6667, 0.4333], ["N", 0.8333, 0.1667, 0.4333], ["Ga", 0.0, 0.5, 0.3901], ["Ga", 0.1667, 0.8333, 0.3901], ["Ga", 0.0, 0.0, 0.3901], ["Ga", 0.1667, 0.3333, 0.3901], ["Ga", 0.3333, 0.6667, 0.3901], ["Ga", 0.3333, 0.1667, 0.3901], ["Ga", 0.5, 0.5, 0.3901], ["Ga", 0.6667, 0.8333, 0.3901], ["Ga", 0.5, 0.0, 0.3901], ["Ga", 0.6667, 0.3333, 0.3901], ["Ga", 0.8333, 0.6667, 0.3901], ["Ga", 0.8333, 0.1667, 0.3901], ["N", 0.1667, 0.6667, 0.3759], ["N", 0.3333, 1.0, 0.3759], ["N", 0.1667, 0.1667, 0.3759], ["N", 0.3333, 0.5, 0.3759], ["N", 0.5, 0.8333, 0.3759], ["N", 0.5, 0.3333, 0.3759], ["N", 0.6667, 0.6667, 0.3759], ["N", 0.8333, 1.0, 0.3759], ["N", 0.6667, 0.1667, 0.3759], ["N", 0.8333, 0.5, 0.3759], ["N", 0.0, 0.8333, 0.3759], ["N", 1.0, 0.3333, 0.3759], ["H", 0.3333, 1.0, 0.3534], ["H", 0.1667, 0.1667, 0.3534], ["H", 0.3333, 0.5, 0.3534], ["H", 0.5, 0.8333, 0.3534], ["H", 0.6667, 0.6667, 0.3534], ["H", 0.6667, 0.1667, 0.3534], ["H", 0.8333, 0.5, 0.3534], ["H", 0.0, 0.8333, 0.3534], ["H", 1.0, 0.3333, 0.3534], ["Ga", 0.0011, 0.5046, 0.9995], ["Ga", 0.1654, 0.8319, 0.0018], ["Ga", 0.0011, 0.9997, 0.0021], ["Ga", 0.1637, 0.3305, 0.0015], ["Ga", 0.3254, 0.667, 0.0014], ["Ga", 0.3317, 0.1644, 0.9983], ["Ga", 0.4901, 0.4959, 0.9972], ["Ga", 0.6659, 0.8322, 0.0077], ["Ga", 0.5024, 0.0013, 0.9991], ["Ga", 0.6646, 0.3337, 0.9986], ["Ga", 0.8322, 0.6658, 0.9992], ["Ga", 0.8349, 0.1697, 0.0018], ["N", 0.1631, 0.6673, 0.0161], ["N", 0.3341, 0.9988, 0.0137], ["N", 0.1687, 0.1662, 0.015], ["N", 0.3303, 0.5023, 0.0141], ["N", 0.4975, 0.832, 0.0138], ["N", 0.4976, 0.3337, 0.0129], ["N", 0.6615, 0.6617, 0.013], ["N", 0.8323, 0.9998, 0.0155], ["N", 0.6655, 0.1678, 0.0141], ["N", 0.8314, 0.499, 0.0135], ["N", 0.9982, 0.8309, 0.0148], ["N", 0.9999, 0.338, 0.0147], ["Ga", 0.1655, 0.6663, 0.0583], ["Ga", 0.3335, 0.0005, 0.057], ["Ga", 0.1682, 0.1671, 0.0577], ["Ga", 0.3335, 0.5002, 0.0572], ["Ga", 0.4979, 0.8335, 0.0581], ["Ga", 0.4997, 0.3331, 0.0564], ["Ga", 0.6659, 0.6634, 0.0576], ["Ga", 0.8349, 0.0016, 0.0588], ["Ga", 0.6663, 0.1674, 0.0572], ["Ga", 0.8332, 0.4993, 0.0568], ["Ga", 0.9998, 0.8325, 0.0577], ["Ga", 0.0006, 0.335, 0.0576], ["N", 0.0, 0.5, 0.0715], ["N", 0.1667, 0.8333, 0.0715], ["N", 0.0, 0.0, 0.0715], ["N", 0.1667, 0.3333, 0.0715], ["N", 0.3333, 0.6667, 0.0715], ["N", 0.3333, 0.1667, 0.0715], ["N", 0.5, 0.5, 0.0715], ["N", 0.6667, 0.8333, 0.0715], ["N", 0.5, 0.0, 0.0715], ["N", 0.6667, 0.3333, 0.0715], ["N", 0.8333, 0.6667, 0.0715], ["N", 0.8333, 0.1667, 0.0715], ["Ga", 0.0, 0.5, 0.1147], ["Ga", 0.1667, 0.8333, 0.1147], ["Ga", 0.0, 0.0, 0.1147], ["Ga", 0.1667, 0.3333, 0.1147], ["Ga", 0.3333, 0.6667, 0.1147], ["Ga", 0.3333, 0.1667, 0.1147], ["Ga", 0.5, 0.5, 0.1147], ["Ga", 0.6667, 0.8333, 0.1147], ["Ga", 0.5, 0.0, 0.1147], ["Ga", 0.6667, 0.3333, 0.1147], ["Ga", 0.8333, 0.6667, 0.1147], ["Ga", 0.8333, 0.1667, 0.1147], ["N", 0.1667, 0.6667, 0.1288], ["N", 0.3333, 1.0, 0.1288], ["N", 0.1667, 0.1667, 0.1288], ["N", 0.3333, 0.5, 0.1288], ["N", 0.5, 0.8333, 0.1288], ["N", 0.5, 0.3333, 0.1288], ["N", 0.6667, 0.6667, 0.1288], ["N", 0.8333, 1.0, 0.1288], ["N", 0.6667, 0.1667, 0.1288], ["N", 0.8333, 0.5, 0.1288], ["N", 0.0, 0.8333, 0.1288], ["N", 1.0, 0.3333, 0.1288], ["Ga", 0.1667, 0.6667, 0.172], ["Ga", 0.3333, 1.0, 0.172], ["Ga", 0.1667, 0.1667, 0.172], ["Ga", 0.3333, 0.5, 0.172], ["Ga", 0.5, 0.8333, 0.172], ["Ga", 0.5, 0.3333, 0.172], ["Ga", 0.6667, 0.6667, 0.172], ["Ga", 0.8333, 1.0, 0.172], ["Ga", 0.6667, 0.1667, 0.172], ["Ga", 0.8333, 0.5, 0.172], ["Ga", 0.0, 0.8333, 0.172], ["Ga", 1.0, 0.3333, 0.172], ["N", 0.0, 0.5, 0.1861], ["N", 0.1667, 0.8333, 0.1861], ["N", 0.0, 0.0, 0.1861], ["N", 0.1667, 0.3333, 0.1861], ["N", 0.3333, 0.6667, 0.1861], ["N", 0.3333, 0.1667, 0.1861], ["N", 0.5, 0.5, 0.1861], ["N", 0.6667, 0.8333, 0.1861], ["N", 0.5, 0.0, 0.1861], ["N", 0.6667, 0.3333, 0.1861], ["N", 0.8333, 0.6667, 0.1861], ["N", 0.8333, 0.1667, 0.1861], ["Ga", 0.0, 0.5, 0.2294], ["Ga", 0.1667, 0.8333, 0.2294], ["Ga", 0.0, 0.0, 0.2294], ["Ga", 0.1667, 0.3333, 0.2294], ["Ga", 0.3333, 0.6667, 0.2294], ["Ga", 0.3333, 0.1667, 0.2294], ["Ga", 0.5, 0.5, 0.2294], ["Ga", 0.6667, 0.8333, 0.2294], ["Ga", 0.5, 0.0, 0.2294], ["Ga", 0.6667, 0.3333, 0.2294], ["Ga", 0.8333, 0.6667, 0.2294], ["Ga", 0.8333, 0.1667, 0.2294], ["N", 0.1667, 0.6667, 0.2435], ["N", 0.3333, 1.0, 0.2435], ["N", 0.1667, 0.1667, 0.2435], ["N", 0.3333, 0.5, 0.2435], ["N", 0.5, 0.8333, 0.2435], ["N", 0.5, 0.3333, 0.2435], ["N", 0.6667, 0.6667, 0.2435], ["N", 0.8333, 1.0, 0.2435], ["N", 0.6667, 0.1667, 0.2435], ["N", 0.8333, 0.5, 0.2435], ["N", 0.0, 0.8333, 0.2435], ["N", 1.0, 0.3333, 0.2435], ["H", 0.3333, 1.0, 0.266], ["H", 0.1667, 0.1667, 0.266], ["H", 0.3333, 0.5, 0.266], ["H", 0.5, 0.8333, 0.266], ["H", 0.6667, 0.6667, 0.266], ["H", 0.6667, 0.1667, 0.266], ["H", 0.8333, 0.5, 0.266], ["H", 0.0, 0.8333, 0.266], ["H", 1.0, 0.3333, 0.266], ["O", 0.9144, 0.6835, 0.9004], ["B", 0.0282, 0.7636, 0.6699], ["O", 0.6954, 0.6247, 0.6957], ["B", 0.4745, 0.655, 0.88], ["O", 0.7335, 0.6761, 0.7836], ["O", 0.4855, 0.6831, 0.7154], ["O", 0.6498, 0.4591, 0.8999], ["O", 0.3123, 0.9688, 0.8048], ["O", 0.9905, 0.1254, 0.7822], ["O", 0.4499, 0.4785, 0.9575], ["O", 0.1489, 0.5873, 0.7022], ["O", 0.2558, 0.213, 0.8379], ["O", 0.3159, 0.6475, 0.7522], ["O", 0.8243, 0.3415, 0.9034], ["Lu", 0.3567, 0.9959, 0.9332], ["O", 0.283, 0.6677, 0.961], ["O", 0.6038, 0.0122, 0.7754], ["Lu", 0.8228, 0.5311, 0.7059], ["O", 0.3572, 0.3401, 0.714], ["B", 0.1596, 0.7506, 0.8926], ["O", 0.9183, 0.6049, 0.821], ["O", 0.4307, 0.6014, 0.8515], ["O", 0.6219, 0.4557, 0.8365], ["O", 0.7348, 0.997, 0.814], ["O", 0.5441, 0.7862, 0.7912], ["Lu", 0.3718, 0.8405, 0.7764], ["Lu", 0.4536, 0.2839, 0.7477], ["O", 0.4803, 0.5651, 0.6542], ["O", 0.19, 0.8914, 0.8987], ["Lu", 0.8959, 0.1865, 0.7509], ["O", 0.8263, 0.1754, 0.6623], ["O", 0.828, 0.3354, 0.7113], ["B", 0.3917, 0.7131, 0.7281], ["Lu", 0.6356, 0.1851, 0.6875], ["O", 0.1305, 0.3762, 0.8347], ["O", 0.007, 0.7532, 0.6997], ["Lu", 0.2797, 0.3854, 0.8688], ["O", 0.5204, 0.1587, 0.9082], ["O", 0.3944, 0.8337, 0.7182], ["Lu", 0.9087, 0.9447, 0.8152], ["O", 0.3488, 0.2064, 0.6608], ["O", 0.041, 0.5288, 0.6575], ["O", 0.8478, 0.1673, 0.9621], ["O", 0.655, 0.4694, 0.739], ["Lu", 0.1757, 0.1797, 0.6874], ["O", 0.6085, 0.2891, 0.7841], ["Lu", 0.9979, 0.1521, 0.9356], ["Lu", 0.5615, 0.6143, 0.8154], ["B", 0.6321, 0.9272, 0.7937], ["O", 0.1601, 0.8345, 0.659], ["O", 0.9008, 0.698, 0.6554], ["B", 0.8148, 0.0944, 0.6878], ["O", 0.1167, 0.3426, 0.9019], ["O", 0.548, 0.1553, 0.8392], ["O", 0.076, 0.3533, 0.7364], ["O", 0.1696, 0.8128, 0.9594], ["O", 0.8367, 0.6722, 0.9591], ["O", 0.971, 0.976, 0.9056], ["Lu", 0.5051, 0.4289, 0.6803], ["O", 0.4772, 0.1511, 0.7165], ["Lu", 0.8482, 0.8439, 0.6847], ["O", 0.9993, 0.9953, 0.9624], ["Lu", 0.4719, 0.3317, 0.9286], ["Lu", 0.0257, 0.484, 0.8223], ["O", 0.3005, 0.2372, 0.8978], ["Lu", 0.6444, 0.6639, 0.7402], ["Lu", 0.5121, 0.8188, 0.678], ["O", 0.1716, 0.6619, 0.7953], ["O", 0.1469, 0.0152, 0.7147], ["O", 0.936, 0.1285, 0.7026], ["O", 0.0806, 0.92, 0.7891], ["O", 0.017, 0.0034, 0.6589], ["Lu", 0.0168, 0.8501, 0.7445], ["Lu", 0.7763, 0.5081, 0.7823], ["O", 0.6691, 0.3354, 0.9576], ["Lu", 0.1922, 0.2765, 0.799], ["B", 0.1606, 0.6769, 0.9496], ["Lu", 0.6526, 0.301, 0.8735], ["O", 0.7416, 0.769, 0.8435], ["O", 0.8315, 0.8516, 0.7316], ["Lu", 0.4521, 0.2521, 0.817], ["O", 0.2966, 0.6795, 0.659], ["O", 0.289, 0.1452, 0.7786], ["Lu", 0.9985, 0.8382, 0.9344], ["O", 0.6902, 0.0212, 0.7017], ["O", 0.9398, 0.6166, 0.7483], ["Lu", 0.7024, 0.1888, 0.8087], ["O", 0.1525, 0.3174, 0.9616], ["O", 0.1505, 0.3317, 0.6605], ["O", 0.8047, 0.0949, 0.9036], ["O", 0.9542, 0.0839, 0.8533], ["Lu", 0.695, 0.1644, 0.9338], ["O", 0.8353, 0.3251, 0.8437], ["O", 0.0115, 0.8722, 0.8472], ["Lu", 0.1251, 0.798, 0.8246], ["Lu", 0.2737, 0.496, 0.9364], ["Lu", 0.0902, 0.5441, 0.7517], ["Lu", 0.816, 0.638, 0.8584], ["Lu", 0.8279, 0.5088, 0.9296], ["O", 0.6675, 0.371, 0.6635], ["Lu", 0.0173, 0.3586, 0.6903], ["O", 0.7012, 0.8613, 0.6579], ["O", 0.5172, 0.9987, 0.9587], ["O", 0.2502, 0.9215, 0.7541], ["Lu", 0.1363, 0.052, 0.8737], ["Lu", 0.7805, 0.9182, 0.8801], ["O", 0.483, 0.995, 0.6624], ["B", 0.1686, 0.61, 0.6726], ["O", 0.5648, 0.7865, 0.8877], ["O", 0.4169, 0.4193, 0.7904], ["O", 0.9132, 0.369, 0.7824], ["O", 0.3397, 0.1459, 0.9578], ["B", 0.2358, 0.9966, 0.7816], ["O", 0.41, 0.5473, 0.9007], ["O", 0.0282, 0.554, 0.9587], ["Lu", 0.9383, 0.2602, 0.8744], ["O", 0.1435, 0.6994, 0.8648], ["O", 0.1741, 0.6779, 0.9169], ["Lu", 0.3014, 0.9618, 0.7041]]}, "structure_after_r2scan": {"lattice_angstrom": [[9.567, 5.524, 0.0], [-9.567, 5.524, 0.0], [0.0, 0.0, 45.296]], "sites_fractional": [["Ga", 0.0025, 0.5025, 0.6172], ["Ga", 0.1684, 0.84, 0.6174], ["Ga", 0.0081, 0.0053, 0.6176], ["Ga", 0.1627, 0.3307, 0.6203], ["Ga", 0.3241, 0.6616, 0.6188], ["Ga", 0.3375, 0.1798, 0.6207], ["Ga", 0.4997, 0.5161, 0.6189], ["Ga", 0.6793, 0.8426, 0.6194], ["Ga", 0.4932, 0.9979, 0.6222], ["Ga", 0.664, 0.3434, 0.6229], ["Ga", 0.8445, 0.6723, 0.617], ["Ga", 0.8285, 0.167, 0.6189], ["N", 0.1664, 0.6717, 0.6037], ["N", 0.3356, 0.0085, 0.6062], ["N", 0.1715, 0.173, 0.6041], ["N", 0.326, 0.4993, 0.6046], ["N", 0.5013, 0.8316, 0.608], ["N", 0.5045, 0.3477, 0.6059], ["N", 0.677, 0.6761, 0.6055], ["N", 0.8386, 0.0073, 0.6046], ["N", 0.6598, 0.17, 0.6076], ["N", 0.8331, 0.499, 0.6055], ["N", 0.0043, 0.8377, 0.6026], ["N", 0.9961, 0.3323, 0.6051], ["Ga", 0.1668, 0.6674, 0.5613], ["Ga", 0.334, 0.002, 0.5627], ["Ga", 0.168, 0.168, 0.5619], ["Ga", 0.3316, 0.4989, 0.562], ["Ga", 0.5002, 0.8333, 0.5631], ["Ga", 0.5009, 0.3351, 0.5629], ["Ga", 0.6681, 0.6679, 0.5621], ["Ga", 0.8345, 0.0012, 0.5618], ["Ga", 0.665, 0.1676, 0.5634], ["Ga", 0.8323, 0.4987, 0.5622], ["Ga", 0.0008, 0.8341, 0.5608], ["Ga", 0.9999, 0.3325, 0.5621], ["N", 0.0, 0.5, 0.548], ["N", 0.1667, 0.8333, 0.548], ["N", 0.0, 0.0, 0.548], ["N", 0.1667, 0.3333, 0.548], ["N", 0.3333, 0.6667, 0.548], ["N", 0.3333, 0.1667, 0.548], ["N", 0.5, 0.5, 0.548], ["N", 0.6667, 0.8333, 0.548], ["N", 0.5, 0.0, 0.548], ["N", 0.6667, 0.3333, 0.548], ["N", 0.8333, 0.6667, 0.548], ["N", 0.8333, 0.1667, 0.548], ["Ga", 0.0, 0.5, 0.5048], ["Ga", 0.1667, 0.8333, 0.5048], ["Ga", 0.0, 0.0, 0.5048], ["Ga", 0.1667, 0.3333, 0.5048], ["Ga", 0.3333, 0.6667, 0.5048], ["Ga", 0.3333, 0.1667, 0.5048], ["Ga", 0.5, 0.5, 0.5048], ["Ga", 0.6667, 0.8333, 0.5048], ["Ga", 0.5, 0.0, 0.5048], ["Ga", 0.6667, 0.3333, 0.5048], ["Ga", 0.8333, 0.6667, 0.5048], ["Ga", 0.8333, 0.1667, 0.5048], ["N", 0.1667, 0.6667, 0.4906], ["N", 0.3333, 1.0, 0.4906], ["N", 0.1667, 0.1667, 0.4906], ["N", 0.3333, 0.5, 0.4906], ["N", 0.5, 0.8333, 0.4906], ["N", 0.5, 0.3333, 0.4906], ["N", 0.6667, 0.6667, 0.4906], ["N", 0.8333, 1.0, 0.4906], ["N", 0.6667, 0.1667, 0.4906], ["N", 0.8333, 0.5, 0.4906], ["N", 0.0, 0.8333, 0.4906], ["N", 1.0, 0.3333, 0.4906], ["Ga", 0.1667, 0.6667, 0.4474], ["Ga", 0.3333, 1.0, 0.4474], ["Ga", 0.1667, 0.1667, 0.4474], ["Ga", 0.3333, 0.5, 0.4474], ["Ga", 0.5, 0.8333, 0.4474], ["Ga", 0.5, 0.3333, 0.4474], ["Ga", 0.6667, 0.6667, 0.4474], ["Ga", 0.8333, 1.0, 0.4474], ["Ga", 0.6667, 0.1667, 0.4474], ["Ga", 0.8333, 0.5, 0.4474], ["Ga", 0.0, 0.8333, 0.4474], ["Ga", 1.0, 0.3333, 0.4474], ["N", 0.0, 0.5, 0.4333], ["N", 0.1667, 0.8333, 0.4333], ["N", 0.0, 0.0, 0.4333], ["N", 0.1667, 0.3333, 0.4333], ["N", 0.3333, 0.6667, 0.4333], ["N", 0.3333, 0.1667, 0.4333], ["N", 0.5, 0.5, 0.4333], ["N", 0.6667, 0.8333, 0.4333], ["N", 0.5, 0.0, 0.4333], ["N", 0.6667, 0.3333, 0.4333], ["N", 0.8333, 0.6667, 0.4333], ["N", 0.8333, 0.1667, 0.4333], ["Ga", 0.0, 0.5, 0.3901], ["Ga", 0.1667, 0.8333, 0.3901], ["Ga", 0.0, 0.0, 0.3901], ["Ga", 0.1667, 0.3333, 0.3901], ["Ga", 0.3333, 0.6667, 0.3901], ["Ga", 0.3333, 0.1667, 0.3901], ["Ga", 0.5, 0.5, 0.3901], ["Ga", 0.6667, 0.8333, 0.3901], ["Ga", 0.5, 0.0, 0.3901], ["Ga", 0.6667, 0.3333, 0.3901], ["Ga", 0.8333, 0.6667, 0.3901], ["Ga", 0.8333, 0.1667, 0.3901], ["N", 0.1667, 0.6667, 0.3759], ["N", 0.3333, 1.0, 0.3759], ["N", 0.1667, 0.1667, 0.3759], ["N", 0.3333, 0.5, 0.3759], ["N", 0.5, 0.8333, 0.3759], ["N", 0.5, 0.3333, 0.3759], ["N", 0.6667, 0.6667, 0.3759], ["N", 0.8333, 1.0, 0.3759], ["N", 0.6667, 0.1667, 0.3759], ["N", 0.8333, 0.5, 0.3759], ["N", 0.0, 0.8333, 0.3759], ["N", 1.0, 0.3333, 0.3759], ["H", 0.3333, 1.0, 0.3534], ["H", 0.1667, 0.1667, 0.3534], ["H", 0.3333, 0.5, 0.3534], ["H", 0.5, 0.8333, 0.3534], ["H", 0.6667, 0.6667, 0.3534], ["H", 0.6667, 0.1667, 0.3534], ["H", 0.8333, 0.5, 0.3534], ["H", 0.0, 0.8333, 0.3534], ["H", 1.0, 0.3333, 0.3534], ["Ga", 0.0026, 0.5015, 0.9996], ["Ga", 0.1677, 0.828, 0.0012], ["Ga", 0.0037, 0.9953, 0.0021], ["Ga", 0.1643, 0.3275, 0.001], ["Ga", 0.3275, 0.6621, 0.0015], ["Ga", 0.3349, 0.1645, 0.9981], ["Ga", 0.4912, 0.4918, 0.9973], ["Ga", 0.6674, 0.8304, 0.0071], ["Ga", 0.5014, 0.9977, 0.9985], ["Ga", 0.6661, 0.3293, 0.9977], ["Ga", 0.832, 0.6599, 0.9988], ["Ga", 0.8358, 0.1653, 0.0014], ["N", 0.1654, 0.6643, 0.0162], ["N", 0.3343, 0.9967, 0.0135], ["N", 0.1701, 0.164, 0.0148], ["N", 0.331, 0.4976, 0.0144], ["N", 0.4986, 0.8295, 0.0138], ["N", 0.5012, 0.3318, 0.0131], ["N", 0.6629, 0.6598, 0.0129], ["N", 0.8351, 0.9965, 0.0155], ["N", 0.6662, 0.1634, 0.0138], ["N", 0.8323, 0.4945, 0.0136], ["N", 0.9994, 0.8254, 0.0147], ["N", 0.0003, 0.3343, 0.0145], ["Ga", 0.1657, 0.6661, 0.0581], ["Ga", 0.3334, 0.0002, 0.0567], ["Ga", 0.1684, 0.167, 0.0574], ["Ga", 0.3333, 0.4994, 0.0571], ["Ga", 0.4981, 0.8334, 0.0578], ["Ga", 0.5003, 0.3329, 0.0561], ["Ga", 0.666, 0.6631, 0.0572], ["Ga", 0.835, 0.0012, 0.0585], ["Ga", 0.6662, 0.167, 0.0567], ["Ga", 0.8331, 0.4985, 0.0565], ["Ga", 1.0, 0.8316, 0.0573], ["Ga", 0.0006, 0.3346, 0.0573], ["N", 0.0, 0.5, 0.0715], ["N", 0.1667, 0.8333, 0.0715], ["N", 0.0, 0.0, 0.0715], ["N", 0.1667, 0.3333, 0.0715], ["N", 0.3333, 0.6667, 0.0715], ["N", 0.3333, 0.1667, 0.0715], ["N", 0.5, 0.5, 0.0715], ["N", 0.6667, 0.8333, 0.0715], ["N", 0.5, 0.0, 0.0715], ["N", 0.6667, 0.3333, 0.0715], ["N", 0.8333, 0.6667, 0.0715], ["N", 0.8333, 0.1667, 0.0715], ["Ga", 0.0, 0.5, 0.1147], ["Ga", 0.1667, 0.8333, 0.1147], ["Ga", 0.0, 0.0, 0.1147], ["Ga", 0.1667, 0.3333, 0.1147], ["Ga", 0.3333, 0.6667, 0.1147], ["Ga", 0.3333, 0.1667, 0.1147], ["Ga", 0.5, 0.5, 0.1147], ["Ga", 0.6667, 0.8333, 0.1147], ["Ga", 0.5, 0.0, 0.1147], ["Ga", 0.6667, 0.3333, 0.1147], ["Ga", 0.8333, 0.6667, 0.1147], ["Ga", 0.8333, 0.1667, 0.1147], ["N", 0.1667, 0.6667, 0.1288], ["N", 0.3333, 1.0, 0.1288], ["N", 0.1667, 0.1667, 0.1288], ["N", 0.3333, 0.5, 0.1288], ["N", 0.5, 0.8333, 0.1288], ["N", 0.5, 0.3333, 0.1288], ["N", 0.6667, 0.6667, 0.1288], ["N", 0.8333, 1.0, 0.1288], ["N", 0.6667, 0.1667, 0.1288], ["N", 0.8333, 0.5, 0.1288], ["N", 0.0, 0.8333, 0.1288], ["N", 1.0, 0.3333, 0.1288], ["Ga", 0.1667, 0.6667, 0.172], ["Ga", 0.3333, 1.0, 0.172], ["Ga", 0.1667, 0.1667, 0.172], ["Ga", 0.3333, 0.5, 0.172], ["Ga", 0.5, 0.8333, 0.172], ["Ga", 0.5, 0.3333, 0.172], ["Ga", 0.6667, 0.6667, 0.172], ["Ga", 0.8333, 1.0, 0.172], ["Ga", 0.6667, 0.1667, 0.172], ["Ga", 0.8333, 0.5, 0.172], ["Ga", 0.0, 0.8333, 0.172], ["Ga", 1.0, 0.3333, 0.172], ["N", 0.0, 0.5, 0.1861], ["N", 0.1667, 0.8333, 0.1861], ["N", 0.0, 0.0, 0.1861], ["N", 0.1667, 0.3333, 0.1861], ["N", 0.3333, 0.6667, 0.1861], ["N", 0.3333, 0.1667, 0.1861], ["N", 0.5, 0.5, 0.1861], ["N", 0.6667, 0.8333, 0.1861], ["N", 0.5, 0.0, 0.1861], ["N", 0.6667, 0.3333, 0.1861], ["N", 0.8333, 0.6667, 0.1861], ["N", 0.8333, 0.1667, 0.1861], ["Ga", 0.0, 0.5, 0.2294], ["Ga", 0.1667, 0.8333, 0.2294], ["Ga", 0.0, 0.0, 0.2294], ["Ga", 0.1667, 0.3333, 0.2294], ["Ga", 0.3333, 0.6667, 0.2294], ["Ga", 0.3333, 0.1667, 0.2294], ["Ga", 0.5, 0.5, 0.2294], ["Ga", 0.6667, 0.8333, 0.2294], ["Ga", 0.5, 0.0, 0.2294], ["Ga", 0.6667, 0.3333, 0.2294], ["Ga", 0.8333, 0.6667, 0.2294], ["Ga", 0.8333, 0.1667, 0.2294], ["N", 0.1667, 0.6667, 0.2435], ["N", 0.3333, 1.0, 0.2435], ["N", 0.1667, 0.1667, 0.2435], ["N", 0.3333, 0.5, 0.2435], ["N", 0.5, 0.8333, 0.2435], ["N", 0.5, 0.3333, 0.2435], ["N", 0.6667, 0.6667, 0.2435], ["N", 0.8333, 1.0, 0.2435], ["N", 0.6667, 0.1667, 0.2435], ["N", 0.8333, 0.5, 0.2435], ["N", 0.0, 0.8333, 0.2435], ["N", 1.0, 0.3333, 0.2435], ["H", 0.3333, 1.0, 0.266], ["H", 0.1667, 0.1667, 0.266], ["H", 0.3333, 0.5, 0.266], ["H", 0.5, 0.8333, 0.266], ["H", 0.6667, 0.6667, 0.266], ["H", 0.6667, 0.1667, 0.266], ["H", 0.8333, 0.5, 0.266], ["H", 0.0, 0.8333, 0.266], ["H", 1.0, 0.3333, 0.266], ["O", 0.9198, 0.6637, 0.9009], ["B", 0.0302, 0.737, 0.6701], ["O", 0.7143, 0.644, 0.6983], ["B", 0.479, 0.6006, 0.8823], ["O", 0.7393, 0.6481, 0.7845], ["O", 0.4665, 0.6333, 0.7154], ["O", 0.6609, 0.4413, 0.8965], ["O", 0.3063, 0.9275, 0.8025], ["O", 0.9824, 0.0779, 0.7827], ["O", 0.4487, 0.4703, 0.9581], ["O", 0.1366, 0.5268, 0.7019], ["O", 0.2453, 0.1678, 0.8376], ["O", 0.2847, 0.5869, 0.7509], ["O", 0.828, 0.3169, 0.902], ["Lu", 0.3551, 0.0024, 0.9319], ["O", 0.2851, 0.652, 0.9615], ["O", 0.5832, 0.962, 0.7717], ["Lu", 0.8124, 0.5118, 0.7035], ["O", 0.3385, 0.3137, 0.7152], ["B", 0.1706, 0.7344, 0.8931], ["O", 0.9117, 0.5641, 0.8236], ["O", 0.4318, 0.5553, 0.8537], ["O", 0.6171, 0.4167, 0.834], ["O", 0.7215, 0.9471, 0.8083], ["O", 0.5388, 0.7347, 0.784], ["Lu", 0.3498, 0.7921, 0.7725], ["Lu", 0.44, 0.2568, 0.7476], ["O", 0.497, 0.5815, 0.6562], ["O", 0.191, 0.8707, 0.8994], ["Lu", 0.8694, 0.0714, 0.745], ["O", 0.7948, 0.1449, 0.6602], ["O", 0.8103, 0.3198, 0.7094], ["B", 0.3622, 0.6528, 0.7272], ["Lu", 0.6194, 0.1613, 0.6889], ["O", 0.1213, 0.3335, 0.835], ["O", 0.0191, 0.7162, 0.7], ["Lu", 0.271, 0.3388, 0.8683], ["O", 0.5258, 0.1438, 0.9065], ["O", 0.3697, 0.7799, 0.7183], ["Lu", 0.8939, 0.8963, 0.8148], ["O", 0.3548, 0.2225, 0.66], ["O", 0.0273, 0.5037, 0.6579], ["O", 0.8451, 0.148, 0.962], ["O", 0.6261, 0.4465, 0.7338], ["Lu", 0.1757, 0.1648, 0.6868], ["O", 0.5977, 0.2524, 0.7813], ["Lu", 0.9974, 0.1335, 0.9355], ["Lu", 0.5546, 0.5705, 0.8154], ["B", 0.6174, 0.8774, 0.7885], ["O", 0.1599, 0.8177, 0.6586], ["O", 0.9016, 0.6851, 0.6566], ["B", 0.7731, 0.0247, 0.6794], ["O", 0.1138, 0.3107, 0.9009], ["O", 0.5484, 0.1192, 0.8369], ["O", 0.026, 0.2772, 0.7342], ["O", 0.1759, 0.8032, 0.9593], ["O", 0.834, 0.6518, 0.9589], ["O", 0.9675, 0.9508, 0.9065], ["Lu", 0.5037, 0.4363, 0.6861], ["O", 0.4479, 0.1143, 0.7157], ["Lu", 0.8849, 0.8566, 0.6882], ["O", 0.0094, 0.9832, 0.9627], ["Lu", 0.4774, 0.3336, 0.9257], ["Lu", 0.0158, 0.4425, 0.8212], ["O", 0.2954, 0.1919, 0.898], ["Lu", 0.6443, 0.6553, 0.7431], ["Lu", 0.502, 0.7835, 0.6796], ["O", 0.1565, 0.6209, 0.7939], ["O", 0.1098, 0.9722, 0.7118], ["O", 0.9073, 0.0694, 0.6951], ["O", 0.0729, 0.8786, 0.7896], ["O", 0.0353, 0.9907, 0.656], ["Lu", 0.0044, 0.8047, 0.7464], ["Lu", 0.7703, 0.4685, 0.7841], ["O", 0.6736, 0.3237, 0.9569], ["Lu", 0.1789, 0.2319, 0.799], ["B", 0.1669, 0.6655, 0.9498], ["Lu", 0.655, 0.2719, 0.8706], ["O", 0.7283, 0.7302, 0.8443], ["O", 0.8362, 0.8566, 0.7372], ["Lu", 0.4425, 0.2063, 0.8157], ["O", 0.2839, 0.6482, 0.6601], ["O", 0.2776, 0.1046, 0.778], ["Lu", 0.9982, 0.8157, 0.9351], ["O", 0.6691, 0.9934, 0.7019], ["O", 0.9216, 0.5761, 0.7478], ["Lu", 0.6966, 0.1474, 0.8047], ["O", 0.1481, 0.3102, 0.9611], ["O", 0.1338, 0.3064, 0.66], ["O", 0.7949, 0.0604, 0.904], ["O", 0.9367, 0.0375, 0.8529], ["Lu", 0.6925, 0.143, 0.9327], ["O", 0.8268, 0.2757, 0.842], ["O", 0.0019, 0.8298, 0.8473], ["Lu", 0.1208, 0.7584, 0.8247], ["Lu", 0.272, 0.4813, 0.9349], ["Lu", 0.0555, 0.4769, 0.7498], ["Lu", 0.8103, 0.6056, 0.86], ["Lu", 0.8354, 0.4859, 0.9284], ["O", 0.6564, 0.3632, 0.6647], ["Lu", 0.978, 0.3036, 0.6893], ["O", 0.7234, 0.8897, 0.6616], ["O", 0.5089, 0.9903, 0.9582], ["O", 0.2316, 0.8826, 0.7521], ["Lu", 0.1254, 0.0101, 0.8733], ["Lu", 0.774, 0.8802, 0.8823], ["O", 0.47, 0.9669, 0.6628], ["B", 0.1549, 0.5648, 0.6732], ["O", 0.5642, 0.7282, 0.8925], ["O", 0.4067, 0.3777, 0.7903], ["O", 0.8941, 0.344, 0.7835], ["O", 0.3513, 0.1555, 0.9581], ["B", 0.2259, 0.9573, 0.7811], ["O", 0.4135, 0.4844, 0.9019], ["O", 0.0309, 0.5446, 0.9589], ["Lu", 0.9319, 0.2194, 0.873], ["O", 0.1629, 0.6875, 0.8654], ["O", 0.1799, 0.6592, 0.9174], ["Lu", 0.2802, 0.9191, 0.7039]]}, "definitions": "The barrier for holes is the channel's valence edge less the insulator's, and that for electrons is the insulator's conduction edge less the channel's. By our own rule, the glass's valence edge passes over one filled level for every 20 anions, which in oxides usually puts it 0.2 to 0.7 eV under the highest, and with nitrogen can put it further. Its conduction edge passes over up to as many empty levels that are spread over fewer than ten atoms.", "run_times": ["r²SCAN and HSE06 on the channel's crystal (4 atoms): 11 s on 16 vCPUs (Intel Xeon).", "melt, quench and vibrations of the glass with PET-MAD, 6 runs (100 atoms): 1,889 to 2,321 s each on 4 vCPUs (AMD EPYC).", "r²SCAN relaxation of the glass in the DFT code, 6 runs (100 atoms): 210 to 1,220 s each on 16 vCPUs (AMD EPYC, Intel Xeon).", "levels of the glass in the DFT code, once with HSE06 and twice with dielectric-dependent PBE0, 6 runs (100 atoms): 489 to 1,561 s each on 16 vCPUs (Intel Xeon).", "melt and quench of the insulator on the channel with PET-MAD, 10 runs (287 atoms): 916 to 2,690 s each on 16 vCPUs (AMD EPYC, Intel Xeon).", "r²SCAN relaxation of the stack in the DFT code, 10 runs (377 atoms): 403 to 1,045 s each on 16 vCPUs (Intel Xeon)."]}